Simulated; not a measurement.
{"formula": "Ti3Sn", "space_group": "I4/mmm", "property": "Mössbauer parameters", "of": {"nucleus": "119Sn"}, "method": {"name": "r²SCAN", "program": "dft", "known_error": "In our tests its isomer shifts missed 27 measured ones by 0.12 mm/s on average, and its splittings were typically a quarter off, and too large for tin(II)."}, "notes": ["The parameters are for atoms at rest. Velocities are for the γ ray of 23.87 keV. The splitting has the sign of eQVzz, for the excited level's tabulated quadrupole moment Q of −132 mb (Stone, IAEA, INDC(NDS)-0833, 2021).", "The hyperfine field rests on the calculated magnetic order, leaves out its orbital and dipolar parts, and isn't given as a value. At Sb in Pd₂MnSb it was 15% too large (Phys. Rev. C 13, OSTI 7362589).", "The isomer shift is against CaSnO₃ or SnO₂, from the density at the nucleus by a straight line that is fitted to the measured shifts of 27 sites. How well it ranks similar crystals hasn't been tested.", "Spin–orbit coupling is left out, which can move the gradients at and beside Sn. In our tests it moved some heavy elements' by next to nothing, and Bi's in Bi₂Se₃ by over half.", "The gradients are those of the magnetic state, whose order, uneven filling of the orbitals or slight distortion can give a site a gradient or an asymmetry that the structure's symmetry forbids.", "The remaining notes are on the crystal's structure and ground state.", "r²SCAN can give a metal moments that are too large, or that the real one lacks, and can choose the wrong order."], "caution": "The crystal's structure or ground state is in some doubt; see the notes after the results.", "values": {"sites": {"Sn": {"isomer_shift_mm_per_s": 1.51, "quadrupole_splitting_mm_per_s": -0.18, "Vzz_1e21_V_per_m2": 2.13, "asymmetry": 0.2, "Vzz_axis": "along c", "contact_hyperfine_field_T": null}}}, "structure": {"cell": {"a": 4.055, "c": 8.842}, "sites": [["Ti", "2a", 0, 0, 0], ["Ti", "4d", 0, 0.5, 0.25], ["Sn", "2b", 0, 0, 0.5]], "relaxed_in": "r²SCAN", "starting_structure": "a calculated one from the Open Quantum Materials Database"}, "ground_state": {"method": "r²SCAN", "program": "dft", "energy_above_hull_meV_per_atom": 27, "magnetic_order": "antiferromagnetic"}, "notes_on_the_results": {"notes": ["At Sn the calculation gives a contact hyperfine field of zero.", "By Löwdin's projections, Sn's valence shell holds 1.37 s and 3.43 p electrons, of which the p orbital along the axis of Vzz holds 1.17 electrons, and the two across it 1.13 each on average. These counts move charge from anions to cations, so they compare only between sites with like neighbours, and to about 0.03 electron. In our tests an imbalance of under 0.2 electron followed the gradient poorly. In a few test crystals an s electron was worth about +3.6 mm/s of shift, and a p electron −0.4.", "The remaining notes are on the crystal's structure and ground state.", "The crystal lies 27 meV per atom above another structure of this formula, one built by analogy in space group Pm-3n.", "Another structure of this formula, one from the Materials Project in space group Cmcm, lies 13 meV per atom below the crystal.", "In its magnetic order, a distortion strains the crystal by up to 0.5% and shifts atoms by up to 0.01 Å, which is averaged out in the structure that is given."]}, "run_times": {"this_property": ["r²SCAN single point with electric field gradients, 2 runs (8 atoms, spin-polarised): 76 s (1,536 k-points) and 1.9 min (2,880 k-points) on 16 vCPUs (Intel Xeon).", "r²SCAN single point (8 atoms, 1,600 k-points, spin-polarised): 39 s on 16 vCPUs (AMD EPYC).", "Together these used 62 vCPU-minutes."]}}